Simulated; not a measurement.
{"formula": "NiCu6Zn5", "space_group": "Immm", "property": "plasma frequency and Fermi velocity", "method": {"name": "r²SCAN", "program": "The DFT code and BoltzTraP2 26.3.1", "known_error": "In our tests on 28 metals, its plasma frequencies missed the measured ones by 13% in the median and were mostly too high, most of all in the magnets Fe and FeSn, at 1.7 and 2.6 times the measured."}, "notes": ["BoltzTraP2 interpolated the bands from 4847 irreducible k-points. The sums over the Fermi surface are at 300 K, without spin–orbit coupling. The plasma frequency is Drude's, unscreened. All electrons are taken to have one mean free path λ, which isn't calculated. Correlations that make electrons heavier are left out."], "values": {"plasma_frequency_eV": 7.14, "rms_fermi_velocity_1e5_m_per_s": 9.0, "resistivity_times_mean_free_path_1e-16_ohm_m2": 9.03, "lowest_plasma_frequency_eV": 6.52, "highest_plasma_frequency_eV": 7.7, "resistivity_times_mean_free_path_along_best_axis_1e-16_ohm_m2": 7.91, "resistivity_times_mean_free_path_along_worst_axis_1e-16_ohm_m2": 10.6}, "structure": {"cell": {"a": 3.661, "b": 7.172, "c": 11.111}, "sites": [["Ni", "2a", 0, 0, 0], ["Cu", "4h", 0, 0.2484, 0.5], ["Cu", "8l", 0, 0.25, 0.1644], ["Zn", "2d", 0.5, 0, 0.5], ["Zn", "4i", 0, 0, 0.3286], ["Zn", "4j", 0.5, 0, 0.1579]], "relaxed_in": "r²SCAN", "starting_structure": "a calculated one from the Alexandria database"}, "ground_state": {"method": "r²SCAN", "program": "dft", "energy_above_hull_meV_per_atom": 29, "magnetic_order": "none"}, "notes_on_the_results": {"notes": ["The plasma frequency is 7.70 eV along a, 7.14 along b and 6.52 along c, with a root mean square of 7.14. On their own k-mesh, these sums have 0.29 states per eV and atom at the Fermi level.", "The resistivity times λ is 7.91 × 10⁻¹⁶ Ω m² along a, 9.01 along b and 10.6 along c, with a harmonic mean of 9.03."]}, "run_times": {"this_property": ["r²SCAN single point with band energies, 14 runs (12 atoms, 324 k-points): from 7 s (bands at 98 k-points) to 43 s (bands at 969 k-points) on 16 vCPUs, summing to 6.3 min.", "BoltzTraP2, band interpolation and Boltzmann transport, 4 runs (12 atoms, 6 bands): from 12 s (98 irreducible k-points) to 31 s (1,642 irreducible k-points) on 4 vCPUs (Intel Xeon), summing to 69 s.", "BoltzTraP2, band interpolation and Boltzmann transport (12 atoms, 6 bands, 4,847 irreducible k-points): 73 s on 32 vCPUs (AMD EPYC).", "Together these used 2.4 vCPU-hours."]}}